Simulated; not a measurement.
{"formula": "Sc2Hf5Zr4", "space_group": "C2/m", "property": "optical response and colour of a metal", "method": {"name": "r²SCAN", "program": "dft", "known_error": "In our tests on 21 metals, its reflectance near 633 nm missed the measured one by 4 percentage points in the median, but by 19 to 28 in copper, TiN and AuAl₂, and in an earlier test by 38 in VN."}, "notes": ["The spectrum is that of independent particles, without local fields or spin–orbit coupling. The free electrons' damping isn't calculated, but taken as 0.1 eV. The transitions between bands are smeared by 0.1 eV, and their lifetimes, which would smooth peaks and dips, are left out.", "A reflectance is a flat surface's at normal incidence, and the colour is that of its mirror reflection in daylight. They and ε are means over polarisations. The film is free-standing and has that mean ε, and the sunlight is AM1.5G. The sphere is far smaller than the wavelength, and a value for a range is a mean over photon energy.", "The lowest plasmon is taken as the first energy at which ε₁ rises through zero with an ε₂ under 2, or under 5 if that zero is sharp. The strongest peak of energy loss can lie far higher. Over 8 eV ε₁ often grazes zero, so the plasmon can be many eV wide, and another zero could have counted. Its energy hasn't been tested against measurement."], "values": {"unscreened_plasma_energy_of_free_electrons_eV": 3.3, "least_unscreened_plasma_energy_over_polarisations_eV": 3.22, "polarisation_of_plasmon_and_onset": "none, as they are those of the mean ε", "lowest_plasmon_eV": 8.05, "interband_onset_eV": null, "reflectance_percent": {"450 nm": 47, "550 nm": 53, "633 nm": 59, "650 nm": 60}, "permittivity_at_633_nm": {"ε1": -6.1, "ε2": 16}, "interband_ε2": {"0.5 eV": 74, "0.75 eV": 43, "1 eV": 39, "1.25 eV": 32, "1.5 eV": 25, "2 eV": 16, "3 eV": 13, "5 eV": 7.4}, "plasmonic_quality_−ε1/ε2_at_633_nm": 0.37, "colour_CIELAB": {"L*": 78, "a*": 2, "b*": 7, "C*": 7}, "sunlight_absorbed_by_an_opaque_piece_percent": 38, "daylight_through_a_10_nm_film_percent": 30, "width_of_hyperbolic_range_eV": 0.0, "absorption_of_a_small_sphere_in_water_um2_per_um3": {"400 to 700 nm": 18, "700 to 1350 nm": 5.0}, "mean_interband_ε2_from_800_to_2500_nm": 39}, "structure": {"cell": {"a": 16.311, "b": 4.505, "c": 7.154, "beta": 105.49}, "sites": [["Sc", "4i", 0.0926, 0, 0.4518], ["Hf", "2a", 0, 0, 0], ["Hf", "4i", 0.2697, 0, 0.3646], ["Hf", "4i", 0.3635, 0, 0.8153], ["Zr", "4i", 0.1817, 0, 0.9132], ["Zr", "4i", 0.4531, 0, 0.2608]], "relaxed_in": "r²SCAN", "starting_structure": "a calculated one from the Alexandria database"}, "ground_state": {"method": "r²SCAN", "program": "dft", "energy_above_hull_meV_per_atom": 102, "magnetic_order": "none"}, "notes_on_the_results": {"notes": ["The free electrons' plasma energy is 3.30 eV (3.4 along a, 3.3 along b and 3.2 perpendicular to the ab plane). The mean ε₁ first rises through zero at 2.83 eV, but with an ε₂ of 13 that is too damped to count as a plasmon. The lowest zero that is sharp, or has little loss, is the plasmon at 8.05 eV.", "The mean ε₂ of the transitions between bands is already over 1 at 0.3 eV, the lowest energy that is looked at, so no onset is given. A clear window, in which it stays under 1 just above the plasmon, is looked for only where the plasmon lies under 5 eV.", "At 633 nm, depending on the polarisation, the reflectance runs from 58 to 60%, a contrast of 2 points.", "The absorption of a small sphere of it in water has no strong, clear peak between 0.5 and 5 eV, but rises to 71 μm² per μm³ by 5 eV. The sphere's plasmon needs ε₁ near −3.5 and a small ε₂.", "From 2.77 eV to 3.02 eV, ε₁ is negative for one polarisation and positive for another. But to count as hyperbolic it has to be larger in size than ε₂ in both, and no such range is 0.05 eV wide. Within that stretch it comes nearest at 2.88 eV, where ε is −0.60 + 13i at 9° from c and 0.57 + 13i nearly perpendicular to the bc plane."]}, "run_times": {"this_property": ["r²SCAN single point with independent-particle optics (11 atoms, 240 k-points, 120-point k-mesh for the optics, 230 bands, k·p interpolation between the k-points): 90 s on 16 vCPUs (Intel Xeon)."]}}